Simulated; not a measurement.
{"formula": "CaPt3P", "space_group": "I4mm", "property": "relaxed structure and formation energy", "method": {"name": "r²SCAN", "program": "our DFT code", "known_error": "On compounds other than oxides and halides in our tests, it missed measured formation enthalpies by 0.06 eV per atom and volumes by 1.6% on average. Its competing phases and elements may have used any of our builds. Put on one zero, their energies agreed within 0.13 meV per atom in nine of ten, but about one magnetic run in fifty ended in another state."}, "notes": ["A learned potential took the relaxation's first steps, and DFT finished it. No distortion of lower symmetry was looked for, except any that an order of spins or orbitals brings, so the crystal may be unstable against one.", "The values with spin–orbit coupling rest on a further run, with no atom moved. All the others leave it out. In our tests on six compounds, our DFT code and VASP differed by 0.01 eV per atom on average in the coupling's effect on the formation energy.", "The hull is built from a list of measured and predicted phases of these elements, in the same method. Most of those were relaxed by a learned potential and then loosely by DFT, which in a few left the potential's cell as it was.", "In our tests the cohesive energies of 22 transition metals missed by 0.4 eV per atom on average, and a compound carries its elements' errors in proportion.", "The states at the Fermi level are averaged over about 0.1 eV.", "A label such as Pt1 counts that element's sites, in the structure's order.", "The formation energy is relative to fcc Ca, fcc Pt and black P (measured enthalpies usually start from red P or else from white P, which lies higher)."], "values": {"formation_energy_eV_per_atom": -0.947, "energy_above_hull_meV_per_atom": 20, "cohesive_energy_eV_per_atom": 5.45, "band_gap_eV": 0.0, "states_at_fermi_level_per_eV_per_atom": 0.67, "unenhanced_sommerfeld_coefficient_mJ_per_K2_per_mol_of_atoms": 1.57, "density_g_per_cm3": 12.52, "volume_Å3_per_atom": 17.41, "magnetic_order": "none", "formation_energy_with_spin_orbit_eV_per_atom": -0.915, "band_gap_with_spin_orbit_eV": 0.0, "states_at_fermi_level_with_spin_orbit_per_eV_per_atom": 0.6, "dimensions_of_bonding": 3, "is_polar": true, "nearest_neighbours_Å": {"Pt–P": 2.21, "Ca–Pt": 2.96}, "neighbours": {"Ca": "12 Pt (4 at 2.96, 4 at 3.29 and 4 at 3.45 Å) and 4 P at 3.15 Å", "Pt1": "1 P at 2.21 Å, 4 Pt at 2.80 Å and 4 Ca at 2.96 Å", "Pt2": "2 P at 2.36 Å (116° apart), 6 Pt (2 at 2.80 and 4 at 2.84 Å) and 4 Ca (2 at 3.29 and 2 at 3.45 Å)", "P": "5 Pt (1 at 2.21 and 4 at 2.36 Å) and 4 Ca at 3.15 Å"}, "lowest_mixture_of_other_formulas": [{"formula": "Ca2Pt8P", "space_group": "Amm2", "share_of_atoms": 0.55, "formation_energy_eV_per_atom": -0.79, "structure_is_by_analogy": true}, {"formula": "Ca2Pt4P3", "space_group": "I-4m2", "share_of_atoms": 0.45, "formation_energy_eV_per_atom": -1.066, "structure_is_from": "OQMD"}], "energy_above_that_mixture_meV_per_atom": -33}, "measured": ["Measured on CaPt3P (antiperovskite-based tetragonal, P4/nmm): band gap 0 eV (a metal, no gap)."], "structure": {"cell": {"a": 4.011, "c": 10.824}, "sites": [["Ca", "2a", 0, 0, 0], ["Pt", "2a", 0, 0, 0.4219], ["Pt", "4b", 0, 0.5, 0.2408], ["P", "2a", 0, 0, 0.6257]], "relaxed_in": "r²SCAN", "before_relaxation": {"source": "a calculated one from the Alexandria database", "space_group": "I4mm", "cell": {"a": 4.042, "c": 10.901}, "sites": [["Ca", "2a", 0, 0, 0], ["Pt", "2a", 0, 0, 0.4221], ["Pt", "4b", 0, 0.5, 0.2415], ["P", "2a", 0, 0, 0.6263]]}}, "notes_on_the_results": {"notes": ["Through its 4 P, Ca shares edges with 4 Ca, and corners with 4 Ca (Ca–P–Ca 129°). That count leaves out Pt.", "The crystal lies 20 meV per atom above another structure of this formula, one built by analogy with a form of EuPt₃P, in space group P4/nmm. That structure has a formation energy of −0.967 eV per atom and 17.6 Å³ per atom, and is listed with 10 atoms in its primitive cell. On its own mesh of k-points, that structure's gap is zero in r²SCAN.", "The relaxed crystal is itself among the listed phases, one from Alexandria.", "No lower state came from starting with parallel spins."]}, "run_times": {"relaxation_and_ground_state": ["The learned potential PET-MAD, first guess at the structure, which DFT may not use (5 atoms): 14 s on 4 vCPUs (Intel Xeon).", "Our DFT code, r²SCAN single point, 5 runs (5 atoms): from 9 s (128 k-points, spin-polarised) to 29 s (972 k-points) on 4 vCPUs (Intel Xeon), summing to 91 s.", "Our DFT code, r²SCAN relaxation, 2 runs (5 atoms): 15 s (512 k-points, 5 steps) and 48 s (972 k-points, 4 steps) on 4 vCPUs (Intel Xeon).", "Our DFT code, r²SCAN single point with band energies (5 atoms, 512 k-points, bands at 210 k-points): 49 s on 4 vCPUs (Intel Xeon).", "Our DFT code, r²SCAN single point with density of states (5 atoms, 243 k-points, 1,944-point k-mesh for the density of states): 23 s on 4 vCPUs (Intel Xeon).", "Our DFT code, r²SCAN+SOC single point with density of states (5 atoms, 243 k-points, 1,944-point k-mesh for the density of states): 10 s on 16 vCPUs (AMD EPYC).", "Together these used 19 vCPU-minutes."]}}